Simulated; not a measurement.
{"series": "About 7.5 foreign atoms per nm² between two crystals of Ru(10-10)", "what_changes": "their element", "about": "These values are gathered from the members' own records, and the series may have further members that aren't given here. A pair of members is compared in the methods that have both. The methods disagree on it if two put it in opposite orders, each by more than any stated margin, and it's otherwise too close to tell if one is within that margin. Signs are counted likewise. A percentage is null where the mean size is within the margin. Agreement between methods doesn't show that they're right.", "quantities": [{"quantity": "the specific resistance at 300 K, in fΩ m²", "methods_and_checks": ["Landauer transmission at zero bias between perfect leads, by plane-wave DFT, with every method on one structure. The value is 1/G − (1/G₁ + 1/G₂)/2, where G₁ and G₂ are the ballistic conductances of the two leads alone. A join with foreign atoms is in the lowest form that was found with the conductors' faces free to rearrange, and not as a process would leave it. Leads of one conductor are aligned or twinned, so their clean join has no ordinary grain boundary and little or no resistance, whereas two conductors' has its own. Its values can differ twofold between nearly tied forms, or between repeats. This method missed its lab check. On sharp joins of 27 pairs of elemental metals, the main method differed from the resistances measured in cold, mostly sputtered multilayers by a factor of 1.8 on average, with 16 too high, and several off by over threefold. A magnet counted by a quarter of the sum of its two spins' resistances. Without the 4 pairs that mix most in those samples the mean factor was 1.6. Where two pairs' measurements differ by over 75%, it ordered them rightly 83% of the time. Through a layer of h-BN it was many orders of magnitude under the one measurement, whose transferred sheet may not have been in clean contact. We found no usable measurement for a conducting liner, a residue or a compound's join."], "members": [{"member": "C", "note": "It has 6.9 per nm². From the bottom up, the repeat's layers of atoms around the C are 5 Ru / 5 Ru / 5 Ru / 5 Ru / 4 C / 5 Ru / 5 Ru / 5 Ru / 5 Ru, with 0.8, 1.6, 0.8, 1.0, 1.0, 0.8, 1.6 and 0.8 Å between their mean heights. The plane there that the fewest bonds between the leads' atoms cross has 54% as many as in the lower crystal, counting a bond as fading from 2.72 to 3.04 Å. Other forms, in r²SCAN: 0.761 (0.02 J/m² higher) and 0.761 (0.02 J/m² higher).", "r²SCAN": 0.742, "PBEsol": 0.743, "LAK": 0.749}, {"member": "Cl", "note": "It has 6.9 per nm². From the bottom up, the repeat's layers of atoms around the Cl are 5 Ru / 5 Ru / 5 Ru / 3 Ru + 2 Cl / 2 Cl + 2 Ru / 5 Ru / 5 Ru / 5 Ru, with 1.5, 0.8, 1.7, 0.7, 1.6, 0.8 and 1.5 Å between their mean heights. The plane there that the fewest bonds between the leads' atoms cross has 44% as many as in the lower crystal, counting a bond as fading from 2.72 to 3.04 Å. Other forms, in r²SCAN: 1.15 (0.09 J/m² higher) and 0.876 (0.10 J/m² higher).", "r²SCAN": 1.12, "PBEsol": 1.08, "LAK": 1.16}, {"member": "F", "note": "It has 6.9 per nm². From the bottom up, the repeat's layers of atoms around the F are 5 Ru / 5 Ru / 5 Ru / 5 Ru / 1 F / 7 Ru + 3 F (over 1.3 Å) / 5 Ru / 5 Ru / 5 Ru / 5 Ru, with 0.8, 1.5, 0.8, 1.1, 1.0, 1.9, 0.8, 1.5 and 0.8 Å between their mean heights. The plane there that the fewest bonds between the leads' atoms cross has 63% as many as in the lower crystal, counting a bond as fading from 2.72 to 3.04 Å. Other forms, in r²SCAN: 0.857 (0.08 J/m² higher) and 0.713 (0.10 J/m² higher).", "r²SCAN": 0.715, "PBEsol": 0.709, "LAK": 0.728}, {"member": "N", "note": "It has 6.9 per nm². From the bottom up, the repeat's layers of atoms around the N are 5 Ru / 5 Ru / 5 Ru / 5 Ru / 4 N / 5 Ru / 5 Ru / 5 Ru / 5 Ru, with 0.8, 1.6, 0.8, 1.0, 1.0, 0.8, 1.6 and 0.8 Å between their mean heights. The plane there that the fewest bonds between the leads' atoms cross has 46% as many as in the lower crystal, counting a bond as fading from 2.72 to 3.04 Å. Other forms, in r²SCAN: 0.829 (0.01 J/m² higher) and 0.769 (0.01 J/m² higher).", "r²SCAN": 0.725, "PBEsol": 0.731, "LAK": 0.729}, {"member": "O", "note": "It has 6.9 per nm². From the bottom up, the repeat's layers of atoms around the O are 5 Ru / 5 Ru / 5 Ru / 5 Ru / 1 O / 4 Ru + 1 O / 4 Ru + 1 O / 1 O / 5 Ru / 5 Ru / 5 Ru / 5 Ru, with 0.8, 1.5, 0.8, 0.9, 0.7, 0.8, 0.7, 0.9, 0.8, 1.5 and 0.8 Å between their mean heights. The plane there that the fewest bonds between the leads' atoms cross has 71% as many as in the lower crystal, counting a bond as fading from 2.72 to 3.04 Å. Other forms, in r²SCAN: 0.719 (0.03 J/m² higher) and 0.61 (0.11 J/m² higher).", "r²SCAN": 0.702, "PBEsol": 0.695, "LAK": 0.715}], "agreement": {"margin": 0.02, "all methods": {"on_each_member's_sign": {"agree": 5, "disagree": 0}, "on_each_pair's_order": {"agree": 6, "disagree": 0, "too_close_to_tell": 4}}, "PBEsol against r²SCAN": {"on_each_member's_sign": {"agree": 5, "disagree": 0}, "on_each_pair's_order": {"agree": 7, "disagree": 0, "too_close_to_tell": 3}, "mean_difference": -0.0092, "mean_absolute_difference_as_percent_of_the_mean_size": 1.5, "mean_absolute_difference_in_changes_between_members_as_percent_of_their_mean_size": 11.6}, "LAK against r²SCAN": {"on_each_member's_sign": {"agree": 5, "disagree": 0}, "on_each_pair's_order": {"agree": 6, "disagree": 0, "too_close_to_tell": 4}, "mean_difference": 0.0154, "mean_absolute_difference_as_percent_of_the_mean_size": 1.9, "mean_absolute_difference_in_changes_between_members_as_percent_of_their_mean_size": 9.0}}}, {"quantity": "the least work of separation that was found, with the foreign atoms free to take either face, in J/m²", "methods_and_checks": ["Plane-wave DFT, at 0 K, with the other methods as single points. A join with foreign atoms is in the lowest form that was found with the conductors' faces free to rearrange, and not as a process would leave it. Leads of one conductor are aligned or twinned, so their clean join has no ordinary grain boundary and little or no resistance, whereas two conductors' has its own. Its values can differ twofold between nearly tied forms, or between repeats. The work of separation is the least that was found for a cut at the join, with the foreign atoms free to take any place on either face, so a fast crack may need more. The leads' atoms only relax after each such move, though that can rebuild a face. None comes from or goes to the bulk on parting, so the faces keep any vacancies of the join. Works of adhesion missed our lab check, on 12 similar pairs, nearly all with Cu. Clean cells at 0 K differed from the measurements, most of which were made hot, by 99% of their size on average (10 too high)."], "members": [{"member": "C", "note": "It has 6.9 per nm². From the bottom up, the repeat's layers of atoms around the C are 5 Ru / 5 Ru / 5 Ru / 5 Ru / 4 C / 5 Ru / 5 Ru / 5 Ru / 5 Ru, with 0.8, 1.6, 0.8, 1.0, 1.0, 0.8, 1.6 and 0.8 Å between their mean heights. The plane there that the fewest bonds between the leads' atoms cross has 54% as many as in the lower crystal, counting a bond as fading from 2.72 to 3.04 Å.", "r²SCAN": 5.03, "PBEsol": 5.51, "RPBE": 4.21}, {"member": "Cl", "note": "It has 6.9 per nm². From the bottom up, the repeat's layers of atoms around the Cl are 5 Ru / 5 Ru / 5 Ru / 3 Ru + 2 Cl / 2 Cl + 2 Ru / 5 Ru / 5 Ru / 5 Ru, with 1.5, 0.8, 1.7, 0.7, 1.6, 0.8 and 1.5 Å between their mean heights. The plane there that the fewest bonds between the leads' atoms cross has 44% as many as in the lower crystal, counting a bond as fading from 2.72 to 3.04 Å.", "r²SCAN": 1.78, "PBEsol": 2.27, "RPBE": 1.0}, {"member": "F", "note": "It has 6.9 per nm². From the bottom up, the repeat's layers of atoms around the F are 5 Ru / 5 Ru / 5 Ru / 5 Ru / 1 F / 7 Ru + 3 F (over 1.3 Å) / 5 Ru / 5 Ru / 5 Ru / 5 Ru, with 0.8, 1.5, 0.8, 1.1, 1.0, 1.9, 0.8, 1.5 and 0.8 Å between their mean heights. The plane there that the fewest bonds between the leads' atoms cross has 63% as many as in the lower crystal, counting a bond as fading from 2.72 to 3.04 Å.", "r²SCAN": 3.14, "PBEsol": 3.37, "RPBE": 2.19}, {"member": "N", "note": "It has 6.9 per nm². From the bottom up, the repeat's layers of atoms around the N are 5 Ru / 5 Ru / 5 Ru / 5 Ru / 4 N / 5 Ru / 5 Ru / 5 Ru / 5 Ru, with 0.8, 1.6, 0.8, 1.0, 1.0, 0.8, 1.6 and 0.8 Å between their mean heights. The plane there that the fewest bonds between the leads' atoms cross has 46% as many as in the lower crystal, counting a bond as fading from 2.72 to 3.04 Å.", "r²SCAN": 3.8, "PBEsol": 4.22, "RPBE": 2.87}, {"member": "O", "note": "It has 6.9 per nm². From the bottom up, the repeat's layers of atoms around the O are 5 Ru / 5 Ru / 5 Ru / 5 Ru / 1 O / 4 Ru + 1 O / 4 Ru + 1 O / 1 O / 5 Ru / 5 Ru / 5 Ru / 5 Ru, with 0.8, 1.5, 0.8, 0.9, 0.7, 0.8, 0.7, 0.9, 0.8, 1.5 and 0.8 Å between their mean heights. The plane there that the fewest bonds between the leads' atoms cross has 71% as many as in the lower crystal, counting a bond as fading from 2.72 to 3.04 Å. On parting, 2 Ru of the leads moved by over 1 Å (up to 2.8), and the work includes whatever that rebuilding gains.", "r²SCAN": 4.02, "PBEsol": 4.29, "RPBE": 3.07}], "agreement": {"margin": 0.05, "all methods": {"on_each_member's_sign": {"agree": 5, "disagree": 0}, "on_each_pair's_order": {"agree": 10, "disagree": 0}}, "PBEsol against r²SCAN": {"on_each_member's_sign": {"agree": 5, "disagree": 0}, "on_each_pair's_order": {"agree": 10, "disagree": 0}, "mean_difference": 0.378, "mean_absolute_difference_as_percent_of_the_mean_size": 10.6, "mean_absolute_difference_in_changes_between_members_as_percent_of_their_mean_size": 9.9}, "RPBE against r²SCAN": {"on_each_member's_sign": {"agree": 5, "disagree": 0}, "on_each_pair's_order": {"agree": 10, "disagree": 0}, "mean_difference": -0.886, "mean_absolute_difference_as_percent_of_the_mean_size": 24.9, "mean_absolute_difference_in_changes_between_members_as_percent_of_their_mean_size": 6.4}}}]}